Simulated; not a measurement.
{"formula": "C23H32O6", "space_group": "P1", "property": "refractive index and optical absorption", "method": {"name": "r²SCAN+rVV10 by independent particles, moved to HSE06's gap, without excitons, local fields, phonons or spin–orbit coupling", "program": "dft", "known_error": "In our tests on three crystals of molecules or rare-gas atoms the refractive index was 6 to 9% too high, partly because their relaxed cells are denser than the measured ones."}, "notes": ["Local fields, which are strong in a molecule or a molecular ion, would lower the index most along its bonds, and can halve the birefringence, though they hardly changed a carbonate's.", "The onsets rest on HSE06's gap, which is too narrow in such crystals, and leave out excitons, which lower a real edge and so take back much of that error, or reverse it. In our two tests, that gap lay 0.3 and 0.4 eV above the measured edge of absorption.", "Coordinates of k are in the reciprocal axes of the conventional cell.", "The remaining notes are on the crystal's structure and ground state.", "In a crystal of molecules, the gap in r²SCAN+rVV10 was typically 35 to 45% narrower than by G₀W₀ in our tests."], "structure": {"cell": {"a": 7.258, "b": 7.553, "c": 10.06, "alpha": 100.6, "beta": 95.13, "gamma": 115.29}, "sites": [["C", "1a", 0, 0, 0], ["C", "1a", 0.0021, 0.8722, 0.7427], ["C", "1a", 0.0106, 0.413, 0.5366], ["C", "1a", 0.044, 0.0517, 0.8614], ["C", "1a", 0.0709, 0.3093, 0.6106], ["C", "1a", 0.0823, 0.8424, 0.184], ["C", "1a", 0.1275, 0.8993, 0.048], ["C", "1a", 0.1924, 0.5785, 0.5148], ["C", "1a", 0.3029, 0.4102, 0.642], ["C", "1a", 0.4363, 0.5527, 0.2249], ["C", "1a", 0.4901, 0.6594, 0.1097], ["C", "1a", 0.5722, 0.4542, 0.2504], ["C", "1a", 0.6405, 0.9675, 0.9437], ["C", "1a", 0.6784, 0.0109, 0.805], ["C", "1a", 0.7192, 0.8147, 0.1347], ["C", "1a", 0.7625, 1.0024, 0.2483], ["C", "1a", 0.7688, 0.8696, 0.9955], ["C", "1a", 0.7821, 0.5529, 0.2262], ["C", "1a", 0.8561, 0.725, 0.182], ["C", "1a", 0.9096, 0.1454, 0.8043], ["C", "1a", 0.9313, 0.1225, 0.6484], ["C", "1a", 0.9748, 0.3618, 0.8831], ["C", "1a", 0.9949, 0.9497, 0.6127], ["H", "1a", 0.0507, 0.1455, 0.0744], ["H", "1a", 0.0919, 0.7622, 0.9693], ["H", "1a", 0.1382, 0.458, 0.8861], ["H", "1a", 0.1465, 0.0053, 0.5832], ["H", "1a", 0.1235, 0.8235, 0.7533], ["H", "1a", 0.1421, 0.9827, 0.2656], ["H", "1a", 0.1642, 0.7592, 0.2132], ["H", "1a", 0.2926, 1.0008, 0.0606], ["H", "1a", 0.3427, 0.1383, 0.8484], ["H", "1a", 0.274, 0.4389, 0.2038], ["H", "1a", 0.3665, 0.4696, 0.7523], ["H", "1a", 0.3691, 0.3115, 0.5993], ["H", "1a", 0.3921, 0.7335, 0.0958], ["H", "1a", 0.3866, 0.9509, 0.463], ["H", "1a", 0.4583, 0.6593, 0.3222], ["H", "1a", 0.4547, 0.5446, 0.0143], ["H", "1a", 0.4948, 0.1578, 0.4204], ["H", "1a", 0.4746, 0.8691, 0.9321], ["H", "1a", 0.5448, 0.1094, 0.6736], ["H", "1a", 0.6269, 0.8673, 0.7288], ["H", "1a", 0.6564, 0.0649, 0.2247], ["H", "1a", 0.6749, 0.1087, 0.0176], ["H", "1a", 0.7416, 0.9638, 0.3471], ["H", "1a", 0.7216, 0.7238, 0.9217], ["H", "1a", 0.7787, 0.0769, 0.5881], ["H", "1a", 0.8552, 0.7424, 0.7408], ["H", "1a", 0.9209, 0.1214, 0.2624], ["H", "1a", 0.8868, 0.83, 0.5247], ["H", "1a", 0.8821, 0.4228, 0.8348], ["H", "1a", 0.854, 0.3802, 0.4945], ["H", "1a", 0.8871, 0.4942, 0.2583], ["H", "1a", 0.9514, 0.3702, 0.9895], ["O", "1a", 0.2044, 0.7044, 0.4512], ["O", "1a", 0.2558, 0.2003, 0.8802], ["O", "1a", 0.3651, 0.5761, 0.5767], ["O", "1a", 0.4861, 0.0935, 0.4966], ["O", "1a", 0.5498, 0.1016, 0.7697], ["O", "1a", 0.5108, 0.3034, 0.2978]], "relaxed_in": "r²SCAN+rVV10", "starting_structure": "a measured one from the Crystallography Open Database"}, "values": {"refractive_index_at_long_wavelengths": 1.66, "electronic_permittivity": 2.75, "refractive_index_at_589_nm": 1.68, "refractive_index_at_589_nm_by_polarisation": {"at 40° from c": 1.58, "at 13° from a": 1.65, "at 36° from b": 1.8}, "birefringence_at_long_wavelengths": 0.195, "birefringence_at_589_nm": 0.221, "abbe_number": 40, "onset_of_direct_absorption_at_1_per_μm_eV": 4.8, "onset_above_band_gap_eV": 0.03, "onset_of_direct_absorption_at_10_per_μm_eV": 5.23, "direct_absorption_at_589_nm_per_μm": 0, "efficiency_of_an_ideal_solar_cell_0.5_μm_thick_by_direct_absorption_percent": 0.0}, "ground_state": {"method": "r²SCAN+rVV10", "program": "dft", "energy_above_hull_meV_per_atom": 134, "magnetic_order": "none"}, "notes_on_the_results": {"notes": ["Every transition is moved up by 1.27 eV, which makes the least direct gap 4.80 eV, as in HSE06. The band gap in HSE06 is 4.77 eV, and without phonons nothing is absorbed between the two.", "The transition across r²SCAN+rVV10's least direct gap, at the zone-boundary point k = (0.5, −0.5, 0.5), is weak: its Kane energy 2|p|²/m is 0.02 eV, as a mean over polarisations. The first transition at that point whose mean Kane energy is 1 eV or more lies 0.45 eV higher.", "Some polarisation reaches 1 per μm at 4.80 eV, and at 5.92 eV all of them do, a spread of 1.12 eV. The first polarisation lies at 46° from b and the last at 40° from c, 69° apart.", "Up to 12 eV, the mean ε₂, smoothed by 0.1 eV, has peaks of 1.9 at 5.4 eV and 2.4 at 6.0 eV.", "The remaining notes are on the crystal's structure and ground state.", "Its volume ends 7% smaller than in the measured structure from which it began. The calculation leaves out thermal and zero-point expansion."]}, "run_times": {"this_property": ["HSE06 single point with band energies (61 atoms, 18 k-points, bands at 7 k-points): 73 s on 16 vCPUs (Intel Xeon).", "r²SCAN+rVV10 single point with independent-particle optics (61 atoms, 48 k-points, 210 bands, k·p interpolation between the k-points): 1.8 min on 16 vCPUs (Intel Xeon).", "r²SCAN+rVV10 single point with independent-particle optics (61 atoms, 48 k-points, 1 k-point for the optics, 86 empty bands): 34 s on 16 vCPUs (AMD EPYC).", "Together these used 57 vCPU-minutes."]}}